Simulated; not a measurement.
{"formula": "LiCl", "space_group": "Fm-3m", "property": "sound speeds, the Debye temperature, and rough estimates of the thermal conductivity", "method": {"name": "Christoffel's equation for sound, starting from the crystal as relaxed in rVV10", "program": "VASP 6.6.1", "run_in": "rVV10", "by_quantity": ["Debye temperature, longitudinal speed of sound, transverse speed of sound: rVV10, from the elastic constants"], "in_general": "The elastic constants, from strained cells in the ground state's own method, give the speeds and the Debye temperature. Cahill's model gives the conductivity of a glass, and Slack's formula a rough one for the crystal, with no scattering calculated and the anharmonicity guessed from Poisson's ratio. In our test on 51 measured crystals, with r²SCAN's elastic constants, Slack's was typically off by a factor of 2.6, either way. The ground state's own program gives the stresses. Our own scripts fit the elastic constants to them, and apply the published formulas."}, "structure": {"cell": {"a": 5.109}, "sites": [["Li", "4a", 0, 0, 0], ["Cl", "4b", 0.5, 0.5, 0.5]], "relaxed_in": "rVV10", "starting_structure": "a measured one from the Crystallography Open Database"}, "values": {"longitudinal_sound_speed_of_a_polycrystal_in_km/s": 5.62, "shear_sound_speed_of_a_polycrystal_in_km/s": 3.29, "Debye_mean_of_the_sound_speeds_in_km/s": 3.64, "highest_sound_speed_in_any_direction_in_km/s": 5.8, "lowest_sound_speed_in_any_direction_in_km/s": 2.97, "acoustic_impedance_of_a_polycrystal_in_MRayl": 11.9, "Debye_temperature_from_the_elastic_constants_in_K": 424, "least_lattice_thermal_conductivity_at_300_K_by_Cahill's_model_in_W/(m_K)": 0.92, "lattice_thermal_conductivity_at_300_K_by_Slack's_formula_in_W/(m_K)": 13.2}, "notes_on_the_results": {"notes": ["Sound, from the elastic constants by VASP's rVV10: in a polycrystal 5.62 km/s lengthwise and 3.29 in shear, from a bulk modulus of 36.2 GPa, a shear modulus of 22.8 GPa and a density of 2.11 g/cm³. Its acoustic impedance is 11.9 MRayl.", "The three waves' speeds in km/s are 5.38, 3.51 and 3.51 along a. Over all directions they range from 2.97 to 5.80.", "Debye temperature: 424 K, from a mean speed of 3.64 km/s, which is over the single crystal's directions and weights the slowest waves most.", "Cahill's model gives 0.92 W/(m K) at 300 K for the conductivity that its lattice would have as a glass, which is roughly the least that it could have.", "Slack's formula gives 13 W/(m K) at 300 K, for 2 atoms in the primitive cell and a Grüneisen parameter of 1.45, which is only guessed from Poisson's ratio, 0.24. No scattering of phonons was calculated."]}, "run_times": {"this_calculation": ["The learned potential PET-OMat, finite-difference Hessian to precondition DFT's relaxation, 2 runs (2 atoms): 1 s each on 4 vCPUs (AMD EPYC).", "VASP, rVV10 relaxation in a fixed cell for the elastic constants, 2 runs (2 atoms, 8×8×8 k-mesh, 1 step): 11 to 12 s each on 16 vCPUs (Intel Xeon).", "Together these used 6.3 vCPU-minutes."]}}